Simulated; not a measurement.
{"formula": "Rb2KTbF6", "space_group": "P2_1/c", "property": "band gap", "method": {"name": "HSE06, without phonons or spin–orbit coupling", "program": "our DFT code"}, "notes": ["Real 4f levels can lie within the gap, and absorb light below it.", "Coordinates of k are in the reciprocal axes of the conventional cell.", "The remaining notes are on the crystal's structure and ground state.", "Tb is calculated as trivalent, with its 4f electrons held in the core, so their moment and levels are left out. Its PAW file is pslibrary's, regenerated with an added f projector that was set by agreement with VASP."], "structure": {"cell": {"a": 6.486, "b": 6.665, "c": 11.219, "beta": 124.88}, "sites": [["Rb", "4e", 0.234, 0.0463, 0.748], ["K", "2a", 0, 0, 0], ["Tb", "2d", 0.5, 0, 0.5], ["F", "4e", 0.1869, 0.1867, 0.4573], ["F", "4e", 0.2616, 0.7341, 0.444], ["F", "4e", 0.3661, 0.0393, 0.2728]], "relaxed_in": "r²SCAN", "starting_structure": "a calculated one from the Alexandria database"}, "values": {"band_gap_eV": 8.59, "gap_type": "indirect", "valence_top_at": "zone-boundary point k = (0, 0.5, 0.5)", "conduction_bottom_at": "Γ", "least_direct_gap_eV": 8.64, "least_direct_gap_at": "Γ"}, "ground_state": {"method": "r²SCAN", "program": "our DFT code", "energy_above_hull_meV_per_atom": 15, "band_gap_eV": 7.29, "magnetic_order_without_4f_moments": "none"}, "notes_on_the_results": {"notes": ["The remaining notes are on the crystal's structure and ground state.", "Tb's filled 4f level can really lie above the anions' bands, and narrow the gap greatly. Tb₂O₃'s measured optical gap is 3.8 eV (quoted by Gillen et al., arXiv:1208.0503), while in our test HSE06 gave 5.1 with Tb's 4f shell frozen."], "on_the_method": {"known_error": "In our tests on 19 halides to which it gave over 6 eV, HSE06 was 2 eV narrower than the measured gap on average."}}, "run_times": {"this_property": ["Our DFT code, HSE06 single point with band energies (20 atoms, 18 k-points, bands at 7 k-points): 3.6 min on 16 vCPUs (Intel Xeon)."]}}